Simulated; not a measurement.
{"formula": "PdTe", "space_group": "P6_3/mmc", "property": "barrier to an atom's migration", "of": {"atom": "Pd", "mechanism": "vacancy", "path": "the easiest that leads in all three directions"}, "method": {"name": "r²SCAN in a supercell, on paths from nudged elastic bands in the learned potential PET-MAD", "program": "The DFT code, with UPET 0.3.1 and ASE 3.30 for the paths", "known_error": "For vacancies in eight pure metals in our tests, plain r²SCAN missed measured barriers by 0.12 eV on average."}, "notes": ["The barrier is the least energy, above the lowest form of one isolated vacancy, at which the hops that were found join into one network in three directions. The energy to make the vacancy, its binding to other defects, and zero-point motion are left out.", "The supercell has 48 atoms and repeats every 10.1 Å, with the crystal's lattice held. The vacancy is neutral, since the crystal is a metal.", "The potential's own figures and the size corrections come from structures that the learned potential PET-MAD relaxed and DFT didn't. The potential was trained on r²SCAN.", "Each energy has its own size correction, for the strain between the defect and its periodic copies, which the potential finds in a cell of 288 atoms.", "The limiting hop is that of DFT's path, and needn't be the one that sets the potential's own barrier.", "The search follows a limited number of forms and hops, and can miss a lower path.", "Fixed settings of the search for hops, unless a run says otherwise: BFGS relaxes the defect's forms to 0.015 eV/Å or for 150 steps, whichever comes first. Each hop is first relaxed halfway along, in up to 5 of the roomiest ways past the atoms in between. Only hops that may bear on a barrier, and a few more, get a band, by one of those ways. Another way gets one only if its middle lies below that band's top, so a lower way can be missed. A band starts with 5 to 9 images between its ends, and has springs of 1 eV/Å² and the improved tangent. FIRE moves it to 0.3 eV/Å or for 25 steps, and then, with its top image climbing and looser limits for the others, to 0.04 eV/Å or for 80 steps. A band that passes a resting place is split there. A top image that hasn't settled is then moved on its own, by BFGS. A hop is given up if its ends relax to other places, if over 0.12 eV/Å is left on its top image, or if an atom jumps over 2.2 Å between images. In a larger cell BFGS relaxes each form and saddle to 0.01 eV/Å or for 110 steps, with a saddle kept from moving along its band. Any band still running 120 minutes into the search is stopped, and so is any relaxation at 180 minutes.", "Fixed settings of DFT's correction of a hop: it takes up to 10 quasi-Newton steps, which start from the potential's force constants and move no atom over 0.2 Å. They end once the next is predicted to change the energy by under 0.02 eV, or 0.06 after the last that is allowed, and that change is added. A saddle whose first forces reach 0.15 eV/Å (rms) is also tested by a step off it, if any step is left.", "The values leave out spin–orbit coupling."], "caution": "The crystal's structure or ground state is in some doubt; see the notes after the results.", "values": {"barrier_in_all_three_directions_eV": 0.9, "hops_calculated_in_DFT": [{"between": "two Pd sites", "length_Å": 2.87, "direction": "along c", "saddle_above_the_lowest_form_eV": 0.67}, {"between": "two Pd sites", "length_Å": 4.18, "direction": "along a", "saddle_above_the_lowest_form_eV": 0.9}, {"between": "two Pd sites", "length_Å": 5.07, "direction": "along ⟨201⟩", "saddle_above_the_lowest_form_eV": 0.91}], "neighbours_of_the_moving_atom": {"at_the_limiting_saddle": "3 Te at 2.50 to 2.55 Å and 2 Pd at 2.81 to 2.85 Å", "nearest_other_atom_there": "Te at 3.15 Å", "nearest_Te_there_had_they_not_moved": "2.09 to 2.36 Å", "nearest_Te_when_it_is_on_its_lattice_site": "6 at 2.81 Å"}, "size_correction_in_the_barrier_eV": 0.0, "by_the_learned_potential_alone": {"barrier_in_all_three_directions_eV": 0.76, "energies_along_the_limiting_hop_without_size_correction_eV": [0.0, 0.24, 0.67, 0.88, 0.78, 0.68, 0.78, 0.88, 0.69, 0.26, 0.0], "limiting_hop_bows_by_Å": 1.4}}, "structure": {"cell": {"a": 4.183, "c": 5.739}, "sites": [["Pd", "2a", 0, 0, 0], ["Te", "2c", "1/3", "2/3", 0.25]], "relaxed_in": "r²SCAN", "starting_structure": "a measured one from the Crystallography Open Database"}, "ground_state": {"method": "r²SCAN", "program": "dft", "energy_above_hull_meV_per_atom": 23, "magnetic_order": "none"}, "notes_on_the_results": {"notes": ["For the lowest vacancy and 1 of the other saddles, DFT's energy is that of a structure which the potential relaxed and DFT didn't, since DFT's forces on it were already small.", "In the potential, and before any correction for the cell's size, the limiting hop has a resting place on the way, 0.20 eV below the saddle.", "On the potential's vacancy and saddle, r²SCAN found forces of 0.07 eV/Å (rms). Relaxing the saddle in r²SCAN moved atoms by up to 0.11 Å. That took 1 step for the saddle.", "The easiest path, which crosses the crystal along c, takes 0.67 eV, by a calculation that rests partly on structures which only the potential relaxed.", "In the supercell the potential has 0.75 eV for the saddle that limits its own easiest path, and on the same structures, with no atom moved, a second potential, PET-OMat, has 0.60 eV.", "The remaining notes are on the crystal's structure and ground state.", "Learned potentials relaxed some other structures of this formula and put them higher, and DFT didn't calculate them, so one may still be lower."]}, "run_times": {"this_property": ["The learned potential PET-MAD, relaxations and nudged elastic bands for a vacancy's hops, then single points of the smaller cell in PET-OMat (47 atoms, at least 3 paths, minima and saddles relaxed again with 287 atoms): 6.6 min on 16 vCPUs (AMD EPYC).", "The learned potential PET-MAD, finite-difference Hessian to precondition DFT's steps, 4 runs (47 atoms): 35 to 40 s each on 4 vCPUs (AMD EPYC), summing to 2.5 min.", "r²SCAN single point, 6 runs (47 atoms, 54 k-points): 35 s to 2.5 min each on 16 vCPUs (AMD EPYC), summing to 10 min.", "Together these used 4.6 vCPU-hours."]}}